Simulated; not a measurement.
{"what": "The passage of one O₂ molecule from the gas through monolayer 1H-MoS₂ with no defect.", "series": ["Gases through monolayer 1H-MoS₂ with no defect (the gas changes)", "O₂ through openings in monolayer 1H-MoS₂ (the opening changes)", "O₂ through sheets with no defect (the sheet changes)"], "method": "Plane-wave PAW DFT in VASP 6.6.1, with Gaussian smearing of 0.01 eV, and a correction of the energy for the cell's dipole. Structures, and every value that names no other method, are from r²SCAN+rVV10 on Γ alone, at its own lattice constant. Structures, paths and vibrations are on quicker settings (450 eV, coarser grids and softer datasets), and the values under energies are single points at 500 eV. At each minimum and top the next lower total moment was tried too. So was the next higher, if the free guest and the empty sheet have that much, if moments were opposed, or if the gap for turning a spin was under 1.2 eV. Where a low-lying state had two or more unpaired electrons on separate atoms, one start with those opposed was tried as well. The values of HSE06+D3(BJ), rev-vdW-DF2, RPBE+D3(0) are single points at those structures, from r²SCAN+rVV10's lowest spin state and any of another total within 0.4 eV, and not their own minima or saddles. D3 is added by the library dftd3, with no three-body term. Each value under energies includes the change that r²SCAN+rVV10 gave on a shifted 2×2 k-mesh. The periodic cell is neutral, with one guest, and the sheet free-standing, with no substrate or field. Spin is collinear, with no spin–orbit coupling. Energies are static, with no zero-point or thermal terms, except where they say so.", "search": "The learned potential PET-MAD-S 1.6 proposed the structures. It relaxed the gas from 36 random places and turns within the sheet, each at a fixed height and within 2.0 Å of the cell's middle, and from ten above it. From 2 of the lowest of those in which the gas and the sheet stayed whole, it pulled the gas out to both sides, which gave no whole way through. Minima were relaxed in r²SCAN+rVV10 with every atom free and the cell fixed. No way was tried on which the gas comes out in pieces or changes atoms with the sheet, and reactions weren't searched for, so a lower route or minimum may exist.", "lab_check": "This kind missed four of its five marks against measurements, in r²SCAN+rVV10, one of them only for want of two rates. The barriers out of bilayer silica's cage for Ar, Kr and Xe are 1% under, 11% over and 22% over those that we infer from release temperatures on Ru (Zhong et al., Adv. Funct. Mater. 29, 1806583), so their rise from Ar to Xe is 57% too steep. Ten wells on graphene are 19% deeper in all than values scaled from graphite's, and neon's twice as deep. Three wells' heights are within 4%. Of twelve measured limits on rates through perfect sheets, ten are met, and for two we have no rate. We found no measured barrier for a known vacancy, boundary or hole, so those are unchecked.", "known_errors": "The search can miss a lower path or minimum. Eight random cases were searched again, harder and from another seed: seven gave the same within 2 meV, and one a top 16% higher. In cells 1.8 times as large, three cases on graphene and h-BN had tops and wells within 7%. The other functionals are at the main one's lattice constant, so part of their spread is strain. In graphene and h-BN, RPBE gains about 0.8 eV for each Å by which the sheet's bonds lengthen in all, which can be most of a low barrier, and rev-vdW-DF2 a third of that. On the chalcogenides that turns the relaxations' noise into up to 0.01 eV, or all of helium's well. ", "definitions": "Energies count from the free, relaxed gas and the empty sheet, unless they say otherwise. The path runs from above the sheet to below it. A height is that of the gas's centre of mass over the sheet's middle plane, as that lies about the opening. A well is a minimum in which the gas is whole, and none of its atoms lies within 1.2 times their covalent radii's sum of one of the sheet's. A minimum that fails that test counts as bonded, but for a noble gas's. The energy that is simply called the well's is that of the lowest before the path's first hump, or where the faces are alike, of any deeper one after its last, whose mirror image would come first. One within the opening is any between the first and last humps, and can lie outside the sheet. The contacts are the shortest, and the tightest for the atoms' covalent radii, and needn't be whole shells. An element's widening is the mean move, away from the gas and within the sheet's plane, of its atom that is nearest to the gas and any up to 0.3 Å further. A tilt is the angle of the molecule's axis from the upward normal.", "empty_sheet": {"cell": "Mo27S54", "lattice_constant_A": 3.176, "faces_are_alike": true, "widest_straight_channel_radius_to_the_nuclei_A": 1.83, "cell_moment_muB": 0, "gap_between_the_cells_levels_at_Γ_eV": {"r²SCAN+rVV10": 1.78, "HSE06+D3(BJ)": 2.17}}, "free_gas": {"bonds_A": ["O–O 1.223"], "moment_muB": {"r²SCAN+rVV10": 2.0, "HSE06+D3(BJ)": 2.0, "rev-vdW-DF2": 2.0, "RPBE+D3(0)": 2.0}}, "outcome": "There is no barrier to give, as the learned potential found no way on which the gas came through whole and left the sheet's atoms in their places. DFT didn't test that. The potential also proposed a reaction, whose relaxation in DFT didn't converge, though it had reached -1.6 eV from the free gas in r²SCAN+rVV10 on the quicker settings.", "energies": {"well_over_the_free_gas_eV": {"r²SCAN+rVV10": -0.108, "HSE06+D3(BJ)": -0.113, "rev-vdW-DF2": -0.096, "RPBE+D3(0)": -0.089}}, "agreement": {"well_over_the_free_gas": "The 4 functionals span 0.024 eV (22% of r²SCAN+rVV10's value), and agree on the sign."}, "well": {"height_A": 4.64, "tilt_degrees": 89, "own_bonds_A": ["O–O 1.224"], "closest_contacts_A": ["O to S 3.45", "O to S 3.50", "O to S 3.55", "O to S 3.62", "O to S 3.62"], "bader_charge_e": -0.01, "largest_move_of_a_sheet_atom_A": 0.0, "cell_moment_muB": {"r²SCAN+rVV10": 2.0, "HSE06+D3(BJ)": 2.0, "rev-vdW-DF2": 2.0, "RPBE+D3(0)": 2.0}, "gap_between_the_cells_levels_at_Γ_eV": {"r²SCAN+rVV10": 1.78, "HSE06+D3(BJ)": 2.17}}, "structures": {"about": "Cartesian positions in Å, from r²SCAN+rVV10, of the guest and then of 24 of the sheet's atoms about its way.", "cell": [[14.29, 8.25, 0.0], [-14.29, 8.25, 0.0], [0.0, 0.0, 17.0]], "empty": ["Mo 4.76 -0.92 0.00", "Mo 3.17 1.83 0.00", "S 4.76 0.92 1.56", "S 4.76 0.92 -1.56", "Mo 0.00 1.83 0.00", "S 1.59 0.92 1.56", "S 1.59 0.92 -1.56", "S 0.00 3.67 1.56", "S 0.00 3.67 -1.56", "Mo 0.00 -3.67 0.00", "S 1.59 -4.58 1.56", "S 1.59 -4.58 -1.56", "Mo -1.59 -0.92 0.00", "S 0.00 -1.83 1.56", "S 0.00 -1.83 -1.56", "Mo 3.18 -3.67 0.00", "Mo 1.59 -0.92 0.00", "S 3.18 -1.83 1.56", "S 3.18 -1.83 -1.56", "S -3.18 -1.83 1.56", "S -3.18 -1.83 -1.56", "Mo -3.18 1.83 0.00", "S -1.59 0.92 1.56", "S -1.59 0.92 -1.56"], "well": ["O 1.45 -0.99 4.63", "O 0.53 -0.18 4.65", "Mo 4.76 -0.92 0.00", "Mo 3.18 1.83 0.00", "S 4.76 0.92 1.56", "S 4.76 0.92 -1.56", "Mo 0.00 1.83 0.00", "S 1.59 0.92 1.56", "S 1.59 0.92 -1.56", "S 0.00 3.67 1.56", "S 0.00 3.67 -1.56", "Mo 0.00 -3.67 0.00", "S 1.59 -4.58 1.56", "S 1.59 -4.58 -1.56", "Mo -1.59 -0.92 0.00", "S 0.00 -1.84 1.56", "S 0.00 -1.83 -1.56", "Mo 3.18 -3.67 0.00", "Mo 1.59 -0.92 0.00", "S 3.18 -1.83 1.56", "S 3.17 -1.83 -1.56", "S -3.18 -1.83 1.56", "S -3.18 -1.83 -1.56", "Mo -3.17 1.83 0.00", "S -1.59 0.92 1.56", "S -1.59 0.92 -1.56"]}, "run_times": ["r²SCAN+rVV10 relaxations of the perfect sheet's unit in VASP, at eight lattice constants (3 atoms): 1,317 s on 8 vCPUs (AMD EPYC).", "r²SCAN+rVV10 relaxation in VASP, with any trials of other spin states, 3 runs (81 to 83 atoms): 344 to 22,357 s each on 32 vCPUs (AMD EPYC).", "r²SCAN+rVV10 relaxation in VASP, with any trials of other spin states (2 atoms): 500 s on 8 vCPUs (AMD EPYC).", "a search for resting places and paths, by the learned potential PET-MAD-S 1.6 (83 atoms): 476 s on 8 vCPUs (Intel Xeon).", "single points in VASP, with any trials of other spin states, by r²SCAN+rVV10, rev-vdW-DF2, RPBE+D3(0), 2 runs (81 to 83 atoms): 3,382 to 10,913 s each on 16 vCPUs (AMD EPYC).", "single points in VASP, with any trials of other spin states, by r²SCAN+rVV10, HSE06+D3(BJ), 2 runs (81 to 83 atoms): 1,816 to 8,156 s each on 32 vCPUs (AMD EPYC, Intel Xeon).", "the guest's vibrations by finite differences, in r²SCAN+rVV10, in VASP (2 atoms): 1,235 s on 8 vCPUs (AMD EPYC).", "single points in VASP, with any trials of other spin states, by r²SCAN+rVV10, rev-vdW-DF2, RPBE+D3(0) (2 atoms): 970 s on 8 vCPUs (Intel Xeon).", "single points in VASP, with any trials of other spin states, by r²SCAN+rVV10, HSE06+D3(BJ) (2 atoms): 461 s on 8 vCPUs (AMD EPYC).", "single points in VASP, with any trials of other spin states, by r²SCAN+rVV10 (2 atoms): 155 s on 8 vCPUs (AMD EPYC)."]}